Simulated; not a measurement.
{"formula": "KAmW2O8", "space_group": "C2/m", "property": "electric field gradients and quadrupole couplings", "method": {"name": "r²SCAN", "program": "dft", "known_error": "In our tests on 74 crystals, none a known magnet or with a U, 83 quadrupole couplings lay typically 10% from the measured ones, but small ones can be far off, and in four salts with nearly degenerate d orbitals Fe's Mössbauer splittings were mostly 1.6 to 3 times too large."}, "notes": ["The gradients are for atoms at rest. Vzz is the tensor's principal value of largest size. A coupling is the size of eQVzz/h, for the isotope's tabulated quadrupole moment Q (Stone, IAEA, INDC(NDS)-0833, 2021). A site's number counts its element's sites in the structure's order.", "Spin–orbit coupling is left out, which can move the gradients at and beside Am and W. In our tests it moved some heavy elements' by next to nothing, and Bi's in Bi₂Se₃ by over half.", "We haven't compared a gradient at W1 and W2 with measurement, so the known error doesn't cover it.", "The gradients are those of the magnetic state, whose order, uneven filling of the orbitals or slight distortion can give a site a gradient or an asymmetry that the structure's symmetry forbids. Where it makes a site's atoms differ, the largest is given. An NQR line leaves out the hyperfine field of that order, which would split it.", "The remaining notes are on the crystal's structure and ground state.", "Nearly all the compounds of Am from which the hull is built are copies of like elements' compounds, so a missing competing phase is likelier than usual.", "A partly filled 5f shell has several states in r²SCAN, and a calculation can end in one that is up to 0.1 eV per atom above the lowest, with another gap and another ranking of the magnetic orders. In our tests against measurement, r²SCAN bound trivalent americium too weakly, by about 0.8 eV for each Am atom, and tetravalent by 0.4. So it can make americium divalent where it really isn't.", "The ground state's moments on americium are the spins alone, without the orbital moments that spin–orbit coupling brings. In trivalent americium, the usual kind, the orbital moment cancels the spin, so americium may really have no moment.", "r²SCAN puts the filled 5f levels of americium too high and the empty ones too low, so the real gap may be much wider than r²SCAN's, as it was by 1.5 to 2 eV in our tests of three dioxides.", "With spin–orbit coupling a gap in r²SCAN is usually too narrow, so it needn't be nearer the real one than the gap without.", "r²SCAN can choose the wrong magnetic order, or give one to a crystal that really has none."], "caution": "Some of these results are doubtful; see the notes after them.", "values": {"sites": {"K": {"Vzz_1e21_V_per_m2": -1.64, "asymmetry": 0.92, "Vzz_axis": "towards a neighbouring O", "isotope": "39K", "quadrupole_coupling_size_MHz": 2.39, "highest_NQR_line_MHz": 1.35}, "Am": {"Vzz_1e21_V_per_m2": null}, "W1": {"Vzz_1e21_V_per_m2": 21.5, "asymmetry": 0.9}, "W2": {"Vzz_1e21_V_per_m2": -13.6, "asymmetry": 1.0}, "O1": {"Vzz_1e21_V_per_m2": -2.54, "asymmetry": 0.47, "isotope": "17O", "quadrupole_coupling_size_MHz": 1.57, "highest_NQR_line_MHz": 0.453}, "O2": {"Vzz_1e21_V_per_m2": -3.5, "asymmetry": 0.18, "isotope": "17O", "quadrupole_coupling_size_MHz": 2.16, "highest_NQR_line_MHz": 0.645}, "O3": {"Vzz_1e21_V_per_m2": 0.62, "asymmetry": 0.38, "isotope": "17O", "quadrupole_coupling_size_MHz": 0.385, "highest_NQR_line_MHz": 0.112}, "O4": {"Vzz_1e21_V_per_m2": 1.43, "asymmetry": 0.82, "isotope": "17O", "quadrupole_coupling_size_MHz": 0.885, "highest_NQR_line_MHz": 0.241}, "O5": {"Vzz_1e21_V_per_m2": -3.5, "asymmetry": 0.69, "isotope": "17O", "quadrupole_coupling_size_MHz": 2.17, "highest_NQR_line_MHz": 0.603}}}, "structure": {"cell": {"a": 10.203, "b": 10.712, "c": 7.506, "beta": 125.8}, "sites": [["K", "4i", 0.1883, 0, 0.5259], ["Am", "4g", 0, 0.1935, 0], ["W", "4h", 0, 0.333, 0.5], ["W", "4i", 0.3025, 0, 0.0603], ["O", "4i", 0.0794, 0, 0.901], ["O", "4i", 0.4835, 0, 0.657], ["O", "8j", 0.0445, 0.2326, 0.3539], ["O", "8j", 0.1655, 0.3718, 0.0607], ["O", "8j", 0.2176, 0.3726, 0.7338]], "relaxed_in": "r²SCAN", "starting_structure": "a guess, made by putting other elements into another crystal's structure, with its cell estimated from like compounds, by learned potentials and a fit to DFT's volumes"}, "ground_state": {"method": "r²SCAN", "program": "dft", "energy_above_hull_meV_per_atom": 0, "magnetic_order": "antiferromagnetic"}, "notes_on_the_results": {"notes": ["In 10²¹ V/m², Vzz comes out as +11.2 (asymmetry 0.35) at Am. That isn't given as a value, since the f shell may be partly filled, and this calculation can't be relied on for which of its orbitals are filled.", "Where the asymmetry is near 1, Vzz's sign and axis say little."]}, "run_times": {"this_property": ["r²SCAN single point with electric field gradients (24 atoms, 5×5×5 k-mesh, spin-polarised): 68 s on 16 vCPUs (AMD EPYC)."]}}